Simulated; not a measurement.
{"formula": "ScInS3", "space_group": "Cmc2_1", "property": "point defect", "of": {"defect": "interstitial S"}, "method": {"name": "r²SCAN+rVV10 supercell at one k-point, searched from several starting structures in PBEsol, corrected for its size, and set against HSE06's band edges", "program": "VASP 6.6.1, with our DFT code for the band edges and the permittivity, and pydefect 0.10.1 for the correction"}, "notes": ["Charges from +2 to −2 were calculated, in a supercell of 50 atoms whose images lie 10.0 Å apart. There, at one mean-value k-point, away from Γ, VASP relaxed 16 defect structures with PBEsol, and then, with r²SCAN+rVV10, the best at each charge that the defect held. A relaxation stops, often at its first step in the second functional, once it is predicted to gain under 4 meV more in the first or 8 meV in the second, and that gain is counted. One that runs out of steps may have up to 50 meV left. The size correction (after Kumagai and Oba) uses a static permittivity of 7.9 to 15.0 by axis.", "Each charge's spin was chosen at a k-point that splits degenerate levels, and in PBEsol unless another came close there, so a higher one may be the true one. Only its likeliest places were calculated, so a lower one may have been missed. Only the nearest neighbours are listed, so longer bonds may be left out.", "The remaining notes are on the crystal's structure and ground state.", "The gap in r²SCAN+rVV10 is typically 20 to 30% too narrow, by our tests."], "caution": "Some of these results are doubtful; see the notes after them.", "values": {"stable_charges": null, "transition_levels": null, "formation_energy_with_fermi_level_at_valence_band_top_eV": null, "formation_energy_with_fermi_level_in_mid_gap_eV": null}, "structure": {"cell": {"a": 3.87, "b": 19.009, "c": 6.332}, "sites": [["Sc", "4a", 0, 0.1698, 0], ["In", "4a", 0, 0.3897, 0.0615], ["S", "4a", 0, 0.0602, 0.7466], ["S", "4a", 0, 0.2738, 0.2669], ["S", "4a", 0, 0.3924, 0.682]], "relaxed_in": "r²SCAN+rVV10", "starting_structure": "a calculated one from the Alexandria database"}, "ground_state": {"method": "r²SCAN+rVV10", "program": "our DFT code", "energy_above_hull_meV_per_atom": 52, "magnetic_order": "none"}, "notes_on_the_results": {"notes": ["The band edges are HSE06's, by our DFT code, 2.7 eV apart. Aligned by the mean electrostatic potential, HSE06's valence-band top lies 0.35 eV below r²SCAN+rVV10's, and its conduction-band bottom 0.33 eV above r²SCAN+rVV10's, whose gap is 2.00 eV with the supercell's settings. Unless it is said below, a deep level stays put while those edges move, so its depth changes by that edge's shift.", "The defect's levels aren't settled, since at a charge of +2 and +1 the whole cell rearranged. Started from the same rearrangement, the perfect supercell gains nothing that matters in PBEsol, so the rearrangement is the defect's own, and reaches too far for this cell.", "The study goes on without counting those runs of the defect, so none of the numbers below is settled. As the Fermi level rises through the gap, the defect's charge goes from +2 to 0, then −2. (+2/0) lies 0.14 eV above the valence-band top and 2.53 eV below the conduction-band bottom. It takes more than one electron at once, but there the charge +1 lies 0.09 eV higher, so near that a negative U isn't shown. (0/−2) lies 1.82 eV above the valence-band top and 0.86 eV below the conduction-band bottom. It takes more than one electron at once (negative U), and there the charge −1 lies 0.33 eV higher.", "At a charge of −2, it has 2 In at 2.54 to 2.92 Å, 3 Sc at 2.59 to 2.99 Å and 3 S at 2.85 to 3.03 Å, and one S atom has moved 1.0 Å away from it. At a charge of 0, it has 1 S at 2.08 Å, and one In atom has moved 1.6 Å away from it. At a charge of +2, it has 2 S at 2.08 to 2.16 Å, and one In atom has moved 0.7 Å away from it.", "Formation energy, not settled: 0.99 eV with the Fermi level in mid-gap (0.70 eV at the valence-band top and −0.72 eV at the conduction-band bottom), under the conditions of growth that favour the defect most, with a chemical potential, counted from the element at 0 K, of 0.00 eV for S, in equilibrium with elemental S. Under the conditions that favour it least, it costs 1.04 eV more. Where the energy is below zero, the defect would form until it had moved the Fermi level. These energies put the crystal 52 meV per atom above its competing phases of other formulas, so it is taken as level with them, which narrows the chemical potentials' range or fixes them.", "At a charge of −2 the defect can capture a hole from the valence-band top, which frees 1.48 eV. Its luminescence isn't settled, since its levels aren't, so these numbers are only for information. The atoms then move, by 7.5 amu^½ Å in mass-weighted distance, and give 0.84 eV to phonons, so the emission peaks at 0.65 eV. Of that relaxation, 0.08 eV is the correction for the cell's size, mostly for the ions' polarisation beyond it. The motion and its forces are only those within the cell. By the forces that set off that motion, the phonons' mean energy is 20 meV, and so the Huang–Rhys factor is 43. That makes the band 0.30 eV wide at half its height in the cold, and 0.50 eV at 300 K. The two states' parabolas cross 0.13 eV up, which is the classical barrier to capture without light. Any error in HSE06's gap passes into these energies. This capture is at the level (−1/−2), 1.48 eV above the valence-band top and 1.19 eV below the conduction-band bottom. That isn't among the levels above, since the state at a charge of −1 misses being stable by 0.33 eV where it comes nearest. In that state, with one unpaired electron and 63% of the atoms' spin on two S, it has 1 S at 2.39 Å, 2 Sc at 2.56 Å and 1 In at 2.55 Å, and one S atom has moved 1.0 Å away from it.", "At a charge of +2, +1 and −1 at least one starting structure didn't settle, or rearranged the whole cell, and is left out. That near the valence-band top, and at so high a charge, (+2/0) may not lie in the gap at all, given the error of the correction for the cell's size. (+2/0) lies inside r²SCAN+rVV10's own valence band, and is in the gap only if it really stays put while that edge moves to HSE06's.", "These further numbers aren't settled. States at a charge of +2 and +1 aren't counted, since the whole cell rearranged. If they are counted, then by r²SCAN+rVV10's own states, at +2, +1, 0, −1 and −2, (+2/0) lies 0.54 eV above the valence-band top, and the uncounted state at a charge of +1 misses being stable by 0.24 eV."], "on_the_method": {"known_error": "This sort of defect wasn't checked systematically, but donors' levels deeper than 0.1 eV were 0.4 eV from measured ones on average, and anion vacancies' 0.6 eV; formation energies were 0.5 eV off for Schottky and Frenkel pairs, nearly all in halides, and a like calculation of neutral oxygen vacancies was 0.8 eV off."}}, "run_times": {"this_property": ["Our DFT code, r²SCAN single point, 2 runs (10 atoms): 6 s (36 k-points) and 12 s (200 k-points) on 4 vCPUs (AMD EPYC).", "Our DFT code, r²SCAN single point with band energies, 2 runs (10 atoms, 36 k-points): 6 s (bands at 14 k-points) and 23 s (bands at 62 k-points) on 4 vCPUs (AMD EPYC).", "Our DFT code, HSE06 single point with band energies (10 atoms, 36 k-points, bands at 1 k-point): 43 s on 16 vCPUs (AMD EPYC).", "Our DFT code, r²SCAN single point with band energies (10 atoms, 135 k-points, bands at 4 k-points): 14 s on 4 vCPUs (AMD EPYC).", "Our DFT code, r²SCAN DFPT Γ-point phonons, permittivity and Born charges with their ground state (10 atoms, 60 k-points, further k-points of its own for the field's response): 54 s on 16 vCPUs (AMD EPYC).", "pydefect, finite-size charge corrections, 28 runs: 2 to 5 s each on 4 vCPUs, summing to 79 s.", "Its runs, timed or not, include those on the perfect crystal, and any on an element, but not those behind its hull of competing phases."]}}